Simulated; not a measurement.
{"formula": "CoSn2", "space_group": "Cmce", "property": "relaxed structure and formation energy", "method": {"name": "r²SCAN", "program": "dft", "known_error": "On magnetic metals in our tests, it missed measured formation enthalpies by 0.08 eV per atom and volumes by 2% on average. Its competing phases and elements may have used one too. Put on one zero, their energies agreed within 0.13 meV per atom in nine of ten, but about one magnetic run in fifty ended in another state."}, "notes": ["A learned potential took the relaxation's first steps, and DFT finished it. No distortion of lower symmetry was looked for, except any that an order of spins or orbitals brings, so the crystal may be unstable against one.", "The values with spin–orbit coupling rest on a further run, with no atom moved and the spins started along c. All the others leave it out.", "The hull is built from a list of measured and predicted phases of these elements, in the same method. Most of those were relaxed by a learned potential and then loosely by DFT, which in a few left the potential's cell as it was.", "In our tests the cohesive energies of 22 transition metals missed by 0.4 eV per atom on average, and a compound carries its elements' errors in proportion.", "The states at the Fermi level are averaged over about 0.1 eV.", "A label such as Sn1 counts that element's sites, in the structure's order.", "The formation energy is relative to ferromagnetic fcc Co (lower in r²SCAN than its usual form) and grey Sn.", "r²SCAN puts the magnetic metals Cr, Fe and Co too low in energy beside many of their compounds, so one that has been made can seem unstable, most of all where that element is among its competing phases. In our tests, the formation energies of CoSb, Co₂P, Zr₂Co, HfCo₂, FeGe, FeSi and Cr₃Si lay about 0.1 to 0.2 eV per atom above measured ones, but those of Pt's alloys with Cr or Fe (CrPt₃, FePt, FePt₃ and Fe₃Pt) lay about as far below. r²SCAN puts grey tin, the reference for Sn, about 0.1 eV per atom too far below white tin, the metal (against the real difference in Mehl et al., arXiv:2010.07168). So a metal's formation energy can be about 0.1 eV too high for each Sn atom, as our fit to measured intermetallics also finds, with a wide scatter. That changes its energy above the hull only where elemental Sn is a competing phase."], "caution": "Some of these results are doubtful; see the notes after them.", "structure": {"cell": {"a": 11.828, "b": 6.179, "c": 6.183}, "sites": [["Co", "8d", 0.1155, 0, 0], ["Sn", "8e", 0.25, 0.2452, 0.25], ["Sn", "8f", 0, 0.1664, 0.6671]], "relaxed_in": "r²SCAN", "before_relaxation": {"source": "a calculated one from the Open Quantum Materials Database", "space_group": "Cmce", "cell": {"a": 11.932, "b": 6.219, "c": 6.219}, "sites": [["Co", "8d", 0.1153, 0, 0], ["Sn", "8e", 0.25, 0.2436, 0.25], ["Sn", "8f", 0, 0.1675, 0.6684]]}}, "values": {"formation_energy_eV_per_atom": 0.07, "energy_above_hull_meV_per_atom": 70, "cohesive_energy_eV_per_atom": 3.68, "band_gap_eV": 0.0, "states_at_fermi_level_per_eV_per_atom": 0.34, "unenhanced_sommerfeld_coefficient_mJ_per_K2_per_mol_of_atoms": 0.8, "density_g_per_cm3": 8.71, "volume_Å3_per_atom": 18.83, "magnetic_order": "antiferromagnetic", "kind_of_order_is_decided_in_this_method": false, "net_moment_μB_per_formula_unit": 0.0, "formation_energy_with_spin_orbit_eV_per_atom": 0.073, "band_gap_with_spin_orbit_eV": 0.0, "states_at_fermi_level_with_spin_orbit_per_eV_per_atom": 0.34, "dimensions_of_bonding": 3, "is_polar": false, "nearest_neighbours_Å": {"Co–Sn": 2.68}, "neighbours": {"Co": "8 Sn (4 at 2.68, 2 at 2.69 and 2 at 2.72 Å) and 1 Co at 2.73 Å", "Sn1": "4 Co (2 at 2.69 and 2 at 2.72 Å) and 6 Sn (2 at 3.05 and 4 at 3.09 Å)", "Sn2": "4 Co at 2.68 Å and 7 Sn (1 at 2.92, 2 at 3.05 and 4 at 3.26 Å)"}, "lowest_mixture_of_other_formulas": [{"formula": "Sn", "share_of_atoms": 0.667}, {"formula": "Co", "share_of_atoms": 0.333}], "energy_above_that_mixture_meV_per_atom": 70}, "measured": ["Measured on CoSn2 (I4/mcm): volume 18.42 Å³/atom (diffraction)."], "notes_on_the_results": {"notes": ["Another structure of this formula, one built by analogy with a form of IrSn₂, in space group Fm-3m, lies 13 meV per atom below the crystal. That structure has a formation energy of 0.058 eV per atom and 19.2 Å³ per atom, and is listed with 3 atoms in its primitive cell. On its own mesh of k-points, that structure's gap is zero in r²SCAN.", "Another structure of this formula, a measured one (COD 1524261) in space group I4/mcm, lies 43 meV per atom above the crystal.", "The relaxed crystal is itself among the listed phases, one built by analogy with a form of RhSn₂.", "The magnetic order is undecided, since the lowest states are too close to rank with confidence. DFT often gives a metal weak moments that the real one lacks, so this one's may not be real."]}, "run_times": {"relaxation_and_ground_state": ["The learned potential PET-OMat, first guess at the structure, which DFT may not use (12 atoms): 13 s on 4 vCPUs (Intel Xeon).", "r²SCAN single point, 7 runs (12 atoms): from 16 s (36 k-points, spin-polarised) to 50 s (144 k-points, spin-polarised, light settings) on 4 vCPUs (AMD EPYC), summing to 3.5 min.", "r²SCAN single point, 13 runs: from 14 s (12 atoms, 448 k-points) to 37 s (12 atoms, 448 k-points, spin-polarised) on 16 vCPUs (AMD EPYC), summing to 5.8 min.", "r²SCAN relaxation, 3 runs (12 atoms): from 14 s (180 k-points, 5 steps) to 1.9 min (448 k-points, spin-polarised, 6 steps) on 16 vCPUs (AMD EPYC), summing to 2.4 min.", "r²SCAN single point (12 atoms, 144 k-points, spin-polarised, light settings): 3.4 min on 16 vCPUs (AMD EPYC).", "r²SCAN single point with band energies (12 atoms, 448 k-points, bands at 186 k-points, spin-polarised): 70 s on 16 vCPUs (AMD EPYC).", "r²SCAN single point with density of states (12 atoms, 90 k-points, 720-point k-mesh for the density of states, spin-polarised): 31 s on 16 vCPUs (AMD EPYC).", "r²SCAN+SOC single point with density of states (12 atoms, 90 k-points, 720-point k-mesh for the density of states): 6.4 min on 16 vCPUs (AMD EPYC).", "Together these used 5.5 vCPU-hours."]}}